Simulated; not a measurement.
{"formula": "YPt3B", "space_group": "P2_1/m", "property": "Bader charges", "method": {"name": "r²SCAN, with Bader's analysis of the density", "program": "our DFT code", "known_error": "In our tests on over 100 crystals, our DFT code's and VASP's mean charges of an element differed by 0.01 e in the median, and by about 0.3 e at most, in perchlorates, where our DFT code's match a calculation with all the electrons."}, "notes": ["Sites are numbered by element in the order of the structure's list, and are given only where an element's atoms differ by 0.05 e or more.", "A Bader charge is not an oxidation state: in a salt it's usually smaller, and in an alloy it also counts how the atoms share the space.", "Our own script averages the atoms' charges, and gives any maximum of the density on a bond between two like atoms of a non-metal or metalloid to those atoms.", "Electrons between the atoms, as in an electride, count as an atom's unless the density has a maximum there.", "The values leave out spin–orbit coupling."], "caution": "The crystal's structure or ground state is in some doubt; see the notes after the results.", "values": {"mean_charges_e": {"Y": 1.85, "Pt": -0.75, "B": 0.4}, "charges_of_unlike_sites_e": {"Pt1": -0.9, "Pt2": -0.68}, "mean_basin_volumes_Å3": {"Y": 13.3, "Pt": 19.7, "B": 6.4}}, "structure": {"cell": {"a": 5.268, "b": 5.594, "c": 5.384, "beta": 96.5}, "sites": [["Y", "2e", 0.1414, 0.25, 0.2], ["Pt", "2e", 0.8665, 0.25, 0.6809], ["Pt", "4f", 0.36, 0.0062, 0.7416], ["B", "2e", 0.6284, 0.25, 0.962]], "relaxed_in": "r²SCAN", "starting_structure": "a calculated one from the Alexandria database"}, "ground_state": {"method": "r²SCAN", "program": "our DFT code", "energy_above_hull_meV_per_atom": 85, "magnetic_order": "none"}, "notes_on_the_results": {"notes": ["The remaining notes are on the crystal's structure and ground state.", "The crystal lies 85 meV per atom above another structure of this formula, one built by analogy with a form of CePt₃B, in space group P4mm."]}, "run_times": {"this_property": ["Our DFT code, r²SCAN single point with Bader charges (10 atoms, 540 k-points): 19 s on 16 vCPUs (Intel Xeon)."]}}